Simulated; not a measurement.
{"formula": "HgCdS2", "space_group": "R3m", "property": "lattice thermal conductivity", "of": {"temperature_K": 600}, "method": {"name": "the phonons' Boltzmann equation with three-phonon, four-phonon and isotope scattering, and wave-like tunnelling between branches, on forces from r²SCAN+rVV10", "program": "The DFT code, phono3py 4.13 and FourPhonon 1.3, with our own scripts for the force constants", "known_error": "In our tests near 300 K, some in PBEsol, crystals that were too anharmonic for this method or had imaginary modes came out at 0.3 to 4 times the measured value."}, "notes": ["Hg and Cd are ordered here on sites with like surroundings, over which a real sample may mix them at random. The conductivity is the ordered model's. Scattering by disorder is left out, so the disordered alloy's may be several times lower, above all where it mixes unlike masses.", "An element's sites are numbered in the order in which the structure lists them.", "Wavevectors q are in the reciprocal axes of the conventional cell.", "The values leave out spin–orbit coupling."], "caution": "Some of these results are doubtful; see the notes after them.", "structure": {"cell": {"a": 4.156, "c": 20.303}, "sites": [["Hg", "3a", 0, 0, 0], ["Cd", "3a", 0, 0, 0.4991], ["S", "3a", 0, 0, 0.1258], ["S", "3a", 0, 0, 0.624]], "relaxed_in": "r²SCAN+rVV10", "starting_structure": "a calculated one from the Alexandria database"}, "values": {"conductivity_W_per_m_K": null}, "ground_state": {"method": "r²SCAN+rVV10", "program": "dft", "energy_above_hull_meV_per_atom": 25, "magnetic_order": "none"}, "notes_on_the_results": {"notes": ["The conductivity isn't settled, since in displacements as large as thermal motion's at 600 K the cubic forces are 36.5% of the harmonic ones, and we trust force constants of the lattice at rest only up to 30%. The fitted force constants give no imaginary phonon.", "Its phonons' widths are on average 16.0% of their frequencies, counting none as over 100%, where we trust this perturbation theory only up to 8%. Without four-phonon scattering, whose calculated rates are unsure once they are so high, the mean width would be 6.5%. The solution itself came to 0.58 W/(m K), as a mean over directions. That and the figures below may be far off, and count as no values. In our tests, crystals that were too anharmonic mostly came out at 0.4 to 0.9 times their measured conductivities, but CuI at 4 times. The force constants were fitted to the forces in 150 randomly displaced supercells, with Born charges found by perturbation theory with r²SCAN.", "By direction, the solution came to 0.65 W/(m K) in the plane of a and b, and 0.43 along c.", "The heat capacity is 1.61 MJ/(m³ K). In displacements as large as classical thermal motion's, the cubic forces are 36% of the harmonic ones. The strongest bonds set that figure, which says little of a loosely held atom. Over all the modes, most of which carry little heat, the phonons' widths are on average 16.0% of their frequencies, and would be 6.5% without four-phonon scattering. Four-phonon collisions make 51% of the scattering of those that carry the heat.", "Half of the heat is carried by phonons below 51 cm⁻¹, and nine tenths below 118, in a spectrum that reaches 297 and whose widest gap runs from 133 to 192. Half is carried by free paths of over 2.8 nm, in modes that hold 3.5% of the heat capacity. Half is carried by phonons that are faster than 1.4 km/s, and half by those that live longer than 1.7 ps. These medians follow whichever modes still carry the heat, so more scattering can raise them.", "By frequency, in steps of 25 cm⁻¹ from zero, the shares of the heat are 29, 20, 24, 11, 10, 1, 0, 0 and 1%, with 5% above 225. By branch, counted from the lowest at each wavevector, the first 6 carry 9, 16, 13, 19, 25 and 11%, and the other 6 together 6%.", "These are the 8 modes with the largest shares of the heat on this mesh of 3,249 wavevectors, each with its number of equivalent wavevectors, its frequency, speed and lifetime, and their joint share: branch 2 at q = (1/19, 0, 0), ×6, 8 cm⁻¹, 1.9 km/s, 50 ps, 5.4%; branch 3 at q = (1/19, 0, 0), ×6, 18 cm⁻¹, 3.5 km/s, 5.9 ps, 2.3%; branch 1 at q = (1/19, 0, 0), ×6, 7 cm⁻¹, 1.4 km/s, 30 ps, 1.8%; branch 2 at q = (0, 1/19, 1/3), ×6, 14 cm⁻¹, 2.2 km/s, 12 ps, 1.8%; branch 3 at q = (0, 0, 1/3), ×2, 21 cm⁻¹, 3.8 km/s, 7.2 ps, 1.4%; branch 1 at q = (1/19, 0, 1/3), ×6, 10 cm⁻¹, 1.5 km/s, 17 ps, 1.1%; branch 2 at q = (2/19, 0, 0), ×6, 15 cm⁻¹, 1.7 km/s, 15 ps, 0.9%; branch 1 at q = (1/19, 1/19, 1/3), ×12, 13 cm⁻¹, 1.4 km/s, 9.0 ps, 0.9%. The modes nearest Γ also stand for the longer waves that the mesh misses, so their shares, and those of the lowest frequencies, depend on the mesh. The four-phonon rates are sampled at random, so the lifetime and share of a mode that is scattered mostly that way can be far off.", "It would be 111% higher without four-phonon scattering, the same with one isotope of each element, and 2% lower by relaxation times, which treat every collision as resisting the flow. The rise without four-phonon scattering is more than those collisions' share suggests, partly since it rests on modes with little other scattering, which are sampled coarsely. Tunnelling between modes gives 28% of it, or 0.16 W/(m K), which is left out of the shares of the heat above. Our own correction for the longest sound waves, which phono3py's mesh samples poorly, gives 5% of the conductivity. In grains of 100 nm, whose walls scatter every phonon, it is 0.54 W/(m K), or 93% as much. That includes 0.16 W/(m K) of tunnelling, which was calculated again with the walls' scattering added to the modes' widths. Of the heat in those grains, tunnelling aside, half is carried below 54 cm⁻¹ and nine tenths below 120, and the lowest three branches carry 35%. With tunnelling, the conductivity within such a grain is 0.62 W/(m K) along a, 0.62 along b and 0.39 along c. Tunnelling isn't calculated again for the mean values without four-phonon scattering and with one isotope of each element, but is held at 0.16 W/(m K).", "By the fitted force constants, the lowest optical mode at Γ is 26 cm⁻¹, moving the atoms mostly perpendicular to c, with 49% of its kinetic energy on Cd, 37% on Hg and 14% on S (12% on S1); and the lowest mode of the waves that double the cell, at q = (0, 1/2, 1), is 18 cm⁻¹, moving the atoms mostly perpendicular to c, with 93% of its kinetic energy on Hg. Under 40 cm⁻¹ the fit can be off by tens of cm⁻¹, and can hide a weak instability. A mode can be low because its atoms are heavy, so these shares needn't show which atom is held most loosely.", "At 600 K its phonons are strongly damped. Heat then also shifts their frequencies, which is left out, and can change the value by a third or more.", "A separate calculation of its harmonic spectrum, by frozen waves, found no imaginary mode at its own wavevectors.", "The remaining notes are on the crystal's structure and ground state.", "In r²SCAN+rVV10, a gap as narrow as this crystal's is often half the real one, or less."]}, "run_times": {"this_property": ["Drawing of randomly displaced supercells: 1 s on 4 vCPUs (AMD EPYC).", "r²SCAN+rVV10 single point, 150 runs: from 7 s (20 atoms, 36 k-points) to 50 s (32 atoms, 75 k-points) on 16 vCPUs, summing to 40 min.", "r²SCAN+rVV10 single point, 4 runs (16 atoms, 3×3×3 k-mesh): 13 to 14 s each on 4 vCPUs (AMD EPYC), summing to 55 s.", "r²SCAN DFPT permittivity and Born charges with their ground state (4 atoms, 392 k-points, further k-points of its own for the field's response): 17 s on 16 vCPUs (Intel Xeon).", "phono3py and FourPhonon, phonon Boltzmann transport with three-phonon scattering and randomly sampled four-phonon processes, after a fit of force constants to given forces (4 atoms, 3,249 three-phonon q-points): 2.0 min on 16 vCPUs (AMD EPYC).", "Together these used 11 vCPU-hours."]}}